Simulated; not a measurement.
{"formula": "Li2In2Te3Se", "space_group": "C2", "property": "electric field gradients and quadrupole couplings", "method": {"name": "r²SCAN+rVV10", "program": "dft", "known_error": "In our tests on 74 crystals, 83 quadrupole couplings of various elements lay typically 10% from the measured ones, and within 25% four times in five, though small ones can be far off."}, "notes": ["The gradients are for atoms at rest. Vzz is the tensor's principal value of largest size. A coupling is the size of eQVzz/h, for the isotope's tabulated quadrupole moment Q (Stone, IAEA, INDC(NDS)-0833, 2021). A site's number counts its element's sites in the structure's order.", "Spin–orbit coupling is left out, which can move the gradients at and beside In and Te. In our tests it moved some heavy elements' by next to nothing, and Bi's in Bi₂Se₃ by over half.", "The remaining notes are on the crystal's structure and ground state.", "The gap in r²SCAN+rVV10 is typically 20 to 30% too narrow, by our tests.", "With spin–orbit coupling a gap in r²SCAN+rVV10 is usually too narrow, so it needn't be nearer the real one than the gap without."], "structure": {"cell": {"a": 13.754, "b": 6.384, "c": 6.272, "beta": 116.35}, "sites": [["Li", "4c", 0.1142, 0, 0.8449], ["In", "4c", 0.1236, 0.5269, 0.3813], ["Te", "2a", 0, 0.2643, 0], ["Te", "4c", 0.2495, 0.2708, 0.7659], ["Se", "2b", 0, 0.764, 0.5]], "relaxed_in": "r²SCAN+rVV10", "starting_structure": "a calculated one from the Open Quantum Materials Database"}, "values": {"sites": {"Li": {"Vzz_1e21_V_per_m2": -0.058, "asymmetry": 0.44, "isotope": "7Li", "quadrupole_coupling_size_MHz": 0.056, "highest_NQR_line_MHz": 0.029}, "In": {"Vzz_1e21_V_per_m2": -1.15, "asymmetry": 0.32, "Vzz_axis": "at 81° to its shortest bond (to Se)", "isotope": "115In", "quadrupole_coupling_size_MHz": 21.5, "highest_NQR_line_MHz": 3.56}, "Te1": {"Vzz_1e21_V_per_m2": -37.6, "asymmetry": 0.6}, "Te2": {"Vzz_1e21_V_per_m2": -37.1, "asymmetry": 0.64}, "Se": {"Vzz_1e21_V_per_m2": -22.6, "asymmetry": 0.74}}}, "ground_state": {"method": "r²SCAN+rVV10", "program": "dft", "energy_above_hull_meV_per_atom": 5, "magnetic_order": "none"}, "notes_on_the_results": {"notes": ["By Löwdin's projections, In's p orbital along the axis of Vzz holds 0.58 electrons, and the two across it 0.55 each on average. These counts move charge from anions to cations, so they compare only between sites with like neighbours, and to about 0.03 electron. In our tests an imbalance of under 0.2 electron followed the gradient poorly."]}, "run_times": {"this_property": ["r²SCAN+rVV10 single point with electric field gradients (8 atoms, 147 k-points): 20 s on 4 vCPUs (AMD EPYC).", "r²SCAN+rVV10 single point (8 atoms, 147 k-points): 27 s on 4 vCPUs (AMD EPYC).", "Together these used 3.1 vCPU-minutes."]}}